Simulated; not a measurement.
{"formula": "TiVO3", "space_group": "R-3", "property": "effective masses", "method": {"name": "r²SCAN+U without spin–orbit coupling or phonons, as the bare bands' conductivity masses, averaged over each edge's carriers at 300 K", "program": "The DFT code and BoltzTraP2 26.3.1"}, "notes": ["A carrier's mass is the harmonic mean over directions.", "The distance to the next band is the least at one k-point, among the states within 0.1 eV of the edge.", "The moments are held in their order, which a real crystal may have lost at 300 K. Another order, even of nearly the same energy, can halve or double a heavy mass.", "These masses can depend strongly on the U, and with the same U two codes differed by a quarter in one of our tests. Real carriers in such a crystal may hop as small polarons, which are left out.", "The remaining notes are on the crystal's structure and ground state.", "In our tests on oxides, the gap in r²SCAN with a U missed measured ones by 0.5 eV on average, and was about as often too wide as too narrow.", "r²SCAN+U can choose the wrong magnetic order, or give one to a crystal that really has none."], "caution": "Some of these results are doubtful; see the notes after them.", "structure": {"cell": {"a": 5.081, "c": 14.08}, "sites": [["Ti", "6c", 0, 0, 0.1466], ["V", "6c", 0, 0, 0.3465], ["O", "18f", 0.0177, 0.3162, 0.7542]], "relaxed_in": "r²SCAN+U (U = 1.4 eV on Ti and 1 eV on V)", "starting_structure": "a calculated one from the Materials Project"}, "values": {"electron_mass_mₑ": 7.2, "electron_masses_by_direction_mₑ": {"in the ab plane": 6.7, "along c": 8.4}, "electron_density_of_states_mass_mₑ": 19, "effective_density_of_conduction_states_at_300_K_per_cm3": 2e+21, "distance_to_the_next_conduction_band_of_its_spin_eV": 0.0, "hole_mass_mₑ": 3.9, "hole_masses_by_direction_mₑ": {"in the ab plane": 5.0, "along c": 2.7}, "hole_density_of_states_mass_mₑ": 3.4, "effective_density_of_valence_states_at_300_K_per_cm3": 1.6e+20, "distance_to_the_next_valence_band_of_its_spin_eV": 0.11}, "ground_state": {"method": "r²SCAN+U", "program": "dft", "energy_above_hull_meV_per_atom": 0, "magnetic_order": "antiferromagnetic"}, "notes_on_the_results": {"notes": ["The magnetic cell is twice as large as the crystal's primitive cell. That folds the bands, so the next band can be the same one, brought from another wavevector."], "on_the_method": {"known_error": "We have no test on magnets or on bands as narrow as its electrons' and holes', whose masses depend strongly on the functional and the U, and whose real carriers often hop as small polarons."}}, "run_times": {"this_property": ["r²SCAN+U single point with band energies, 6 runs (20 atoms, 242 k-points, spin-polarised): from 17 s (bands at 1 k-point) to 94 s (bands at 320 k-points) on 16 vCPUs, summing to 5.9 min.", "BoltzTraP2, band interpolation and Boltzmann transport (20 atoms, 24 bands, 426 irreducible k-points): 20 s on 4 vCPUs (AMD EPYC).", "Together these used 96 vCPU-minutes."]}}